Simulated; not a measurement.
{"formula": "CrF3", "space_group": "R-3c", "property": "the formation energy and the cohesive energy", "method": {"name": "the RPA on formation and cohesion, starting from the crystal as relaxed in r²SCAN+U (U = 1 eV on Cr)", "program": "VASP 6.6.1", "as_run": ["VASP calculated the energy by the RPA, with exact exchange, on r²SCAN's orbitals, for the structure that r²SCAN+U relaxed, and moved no atom."], "by_quantity": ["formation energy: RPA; from antiferromagnetic bcc Cr and F₂ molecules", "cohesive energy: RPA"], "in_general": "Exact exchange plus correlation in the random-phase approximation (RPA), on r²SCAN's orbitals, for the relaxed crystal, its elements and most free atoms, without vibrations. It takes metals and magnets. In our tests it missed 41 measured formation enthalpies by 0.05 eV per atom on average, and r²SCAN by 0.07. Twelve light insulators' cohesive energies were 0.1 to 0.4 eV per atom below the measurements in Goldzak et al. (2022). VASP gives the exchange and correlation energies. In a second check, our DFT code repeats them for the crystal and most elements, but no free atom. Our own scripts combine and extrapolate runs with several cutoffs, k-meshes, boxes and frozen cores.", "caveats": ["In our tests on six magnetic compounds with O, S or F and no f element, VASP's RPA missed the measured formation enthalpies by 0.05 eV per atom on average (r²SCAN by 0.08), and bound NiO 0.12 too weakly.", "The error is judged from the changes with the k-mesh and from tests against a second program. The cohesive energy's error also has an allowance for the free atoms, which is largest, and partly a guess, for an open d shell. Both errors leave out the RPA's own error.", "The RPA's orbitals, r²SCAN's and not PBEsol's, were chosen here partly because they matched measured energies and volumes slightly better, in tests that may have included this crystal."]}, "notes": ["VASP calculated the energy by the RPA, with exact exchange, on r²SCAN's orbitals, for the structure that r²SCAN+U relaxed, and moved no atom.", "In our tests on six magnetic compounds with O, S or F and no f element, VASP's RPA missed the measured formation enthalpies by 0.05 eV per atom on average (r²SCAN by 0.08), and bound NiO 0.12 too weakly. Our DFT code's RPA bound NiO and MnO 0.03 and 0.09 more weakly than VASP's did, so a formation energy's error allows 0.03 eV for each μB.", "The error is judged from the changes with the k-mesh and from tests against a second program. The cohesive energy's error also has an allowance for the free atoms, which is largest, and partly a guess, for an open d shell. Both errors leave out the RPA's own error. The calculations went as far as 54 k-points for CrF₃, with reduced cutoffs on the finest mesh."], "structure": {"cell": {"a": 4.916, "c": 13.296}, "sites": [["Cr", "6b", 0, 0, 0], ["F", "18e", 0.3685, 0, 0.25]], "relaxed_in": "r²SCAN+U (U = 1 eV on Cr)", "starting_structure": "a measured one from the Crystallography Open Database"}, "values": {"formation_energy_by_the_RPA_in_eV_per_atom": "-2.89 (from antiferromagnetic bcc Cr and F₂ molecules)", "cohesive_energy_by_the_RPA_in_eV_per_atom": 4.34}, "notes_on_the_results": {"notes": ["Formation energy by the RPA: −2.89 ± 0.04 eV per atom, from antiferromagnetic bcc Cr (space group Im-3m) and F₂ molecules, whose energies were found beforehand. r²SCAN makes the moments of metallic Cr too large, so the magnetic part of its energy is the RPA's on PBEsol's orbitals, which in VASP lowers the metal's energy by 0.10 eV for each Cr atom. Solid Cr is as PBE relaxed it.", "r²SCAN+U itself gives a formation energy of −3.045 eV per atom, from Cr's fitted energy and F₂'s fitted energy.", "Cohesive energy by the RPA: 4.34 ± 0.06 eV per atom, from free atoms, without zero-point motion. For comparison, it gives 3.62 for antiferromagnetic bcc Cr and 0.72 for F₂ molecules, in eV per atom.", "On the same structure as the RPA, exact exchange alone gives 2.8 eV per atom.", "CrF₃ was run with spin, in the magnetic order that it was relaxed in, and r²SCAN's orbitals give it up to 2.7 μB on an atom."], "on_the_method": {"uncertainty_of_the_calculation": {"formation energy": "0.04 eV per atom", "cohesive energy": "0.06 eV per atom"}}}, "run_times": {"this_calculation": ["Choice of k-meshes: 1 s on 4 vCPUs (AMD EPYC).", "VASP, r²SCAN ground state, 2 runs (8 atoms, spin-polarised): 19 s (2×2×2 k-mesh) and 87 s (6×6×6 k-mesh) on 16 vCPUs (AMD EPYC).", "VASP, RPA@r²SCAN total energy with its ground state (8 atoms, 2×2×2 k-mesh, 540 eV cutoff, all bands, 360 eV response cutoff, spin-polarised): 14 min on 32 vCPUs (AMD EPYC).", "VASP, RPA@r²SCAN total energy at reduced cutoffs with its ground state (8 atoms, 2×2×2 k-mesh, 400 eV cutoff, bands to 220 eV, 150 eV response cutoff, spin-polarised): 2.3 min on 16 vCPUs (Intel Xeon).", "VASP, RPA@r²SCAN total energy at reduced cutoffs with its ground state, 2 runs (8 atoms, 400 eV cutoff, bands to 220 eV, 150 eV response cutoff, spin-polarised): 6.9 min (3×3×3 k-mesh) and 20 min (54 k-points) on 32 vCPUs (AMD EPYC).", "Together these used 23 vCPU-hours."]}}